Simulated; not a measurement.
{"formula": "Mg8Rh", "space_group": "I4/mmm", "property": "orbital make-up of the electronic states", "method": {"name": "r²SCAN, with Löwdin's projections of the states", "program": "our DFT code", "known_error": "In our tests on 61 crystals, our DFT code and VASP agreed within 0.05 eV on a centre and 1 point on a share nine times in ten, but another choice of orbitals often changes a share by 10 to 60% of itself, and typically moves a centre by 0.1 eV, or by 0.3 for an early metal's d and 0.7 for a metal's p."}, "notes": ["Our DFT code projects the states on free atoms' orbitals, made orthogonal by Löwdin's method, and our own script averages over energy, so counts and shares are approximate.", "A shell's centre is the mean energy of the middle 80% of its filled states, over all its element's atoms, and its marks are the means around their 10% and 90% points. Its count includes its share of the bonds, so a formally empty shell has one too.", "Energies are from the Fermi level, and states are counted down to −12 eV. A shell may have gaps between its marks, so its centre is a mean and needn't be a level. Weight in a distant band can pull a mark far out, and the centre too.", "Densities of states are of both spins, and are converged to about 5%, except beside narrow peaks and in dips. Those at the Fermi level are averaged over about 0.1 eV, so beside a steep edge they take in its tail."], "caution": "Some of these results are doubtful; see the notes after them.", "values": {"filled_shells": {"Rh 4d": {"electrons_per_atom": 9.0, "centre_eV": -2.13, "lower_mark_eV": -3.2, "upper_mark_eV": -1.1}}, "states_at_the_fermi_level_per_eV_per_atom": 0.31, "mean_states_per_eV_per_atom_in_ranges_from_the_fermi_level": {"−1.5 to 0 eV": 0.42, "−0.3 to 0 eV": 0.32, "0 to 0.3 eV": 0.3, "0 to 1.5 eV": 0.36}, "shares_at_the_fermi_level_percent": {"Rh 4d": 18, "the rest": 82}, "states_at_the_fermi_level_per_eV_per_atom_of_its_element": {"Rh 4d": 0.5}}, "structure": {"cell": {"a": 10.172, "c": 3.506}, "sites": [["Mg", "8h", 0.3508, 0.3508, 0], ["Mg", "8i", 0.3307, 0, 0], ["Rh", "2a", 0, 0, 0]], "relaxed_in": "r²SCAN", "starting_structure": "a calculated one from the Alexandria database"}, "ground_state": {"method": "r²SCAN", "program": "our DFT code", "energy_above_hull_meV_per_atom": 65, "magnetic_order": "none"}, "notes_on_the_results": {"notes": ["Within 1.5 eV of the Fermi level the density of states, per eV and atom and averaged over about 0.1 eV, is highest (0.66) at the lower end of that range. Within 1.5 eV of the Fermi level it is lowest (0.28) at +0.30 eV.", "The rest of the states lies in shells that aren't named, such as most elements' outer s, or in no orbital, as between the atoms. At the Fermi level it is so large that the named shells are a poor description. Most metals' empty p shells aren't projected on, so their neighbours' counts and shares take in part of that weight."]}, "run_times": {"this_property": ["Our DFT code, r²SCAN single point with density of states (9 atoms, 11×11×11 k-mesh, 20×20×20 k-mesh for the density of states): 37 s on 16 vCPUs (AMD EPYC)."]}}